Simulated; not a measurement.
{"formula": "K2UBr2Cl4", "space_group": "C2/m", "property": "band gap", "method": {"name": "HSE06, without phonons or spin–orbit coupling", "program": "dft", "known_error": "We have no test on such magnets, and in our tests on four magnetic dioxides of actinides HSE06 missed the measured gap by 0.3 eV on average."}, "notes": ["The least direct gap is taken within one spin.", "Spin–orbit coupling, which is left out, splits a partly filled f shell, and may change this gap markedly.", "Coordinates of k are in the reciprocal axes of the conventional cell.", "The remaining notes are on the crystal's structure and ground state.", "The ground state's moments on uranium are the spins alone, without the orbital moments that spin–orbit coupling brings. The real moments on uranium, and their order, may be quite different, or they may vanish.", "r²SCAN+U can choose the wrong magnetic order, or give one to a crystal that really has none."], "caution": "The crystal's structure or ground state is in some doubt; see the notes after the results.", "values": {"band_gap_eV": 3.12, "gap_type": "indirect", "valence_top_at": "Γ", "conduction_bottom_at": "zone-boundary point k = (0.5, 0.5, 0)", "least_direct_gap_eV": 3.19, "least_direct_gap_at": "Γ", "band_gap_with_spin_orbit_eV": null, "sizes_of_the_largest_moments_within_atomic_spheres_μB": {"U": 1.87}}, "structure": {"cell": {"a": 13.25, "b": 7.296, "c": 7.614, "beta": 124.4}, "sites": [["K", "4i", 0.2443, 0, 0.7761], ["U", "2a", 0, 0, 0], ["Br", "4i", 0.2472, 0, 0.3471], ["Cl", "8j", 0.0558, 0.2495, 0.8208]], "relaxed_in": "r²SCAN+U (U = 1 eV on uranium)", "starting_structure": "a calculated one, made by putting other elements into a structure from the Materials Project or the Crystallography Open Database and relaxing it with the learned potential PET-OMat"}, "ground_state": {"method": "r²SCAN+U", "program": "dft", "energy_above_hull_meV_per_atom": 12, "band_gap_eV": 1.73, "band_gap_with_spin_orbit_eV": 1.6, "magnetic_order": "ferromagnetic", "kind_of_order_is_decided_in_this_method": false}, "notes_on_the_results": {"notes": ["Both edges belong to the majority spin.", "HSE06 was started in more than one way, since it can stay in whichever state of an open shell it begins with.", "The run that is given began from a filling of the orbitals that a search in PBEsol+U had found, with a U on the d or f orbitals in its semilocal first stage alone.", "It ends 1.1 meV per atom below the state that HSE06 reaches from r²SCAN+U's moments alone, on the same structure.", "HSE06 with spin–orbit coupling isn't set up here for magnets. The change that the coupling makes in r²SCAN+U would leave a gap of 2.99 eV, but what it does to this partly filled shell there needn't hold in HSE06.", "The remaining notes are on the crystal's structure and ground state.", "The magnetic order is undecided, since the lowest states are too close to rank with confidence. The spins lie 7.3 Å or more apart and hardly couple, so they would be paramagnetic at all but the lowest temperatures."]}, "run_times": {"this_property": ["HSE06 single point with band energies, 2 runs (9 atoms, 3×3×3 k-mesh, bands at 7 k-points, spin-polarised): 2.5 to 12 min each on 16 vCPUs.", "PBEsol+U single point, 2 runs (9 atoms, 2×2×2 k-mesh, spin-polarised): 13 to 80 s each on 4 vCPUs (Intel Xeon).", "PBEsol+U search for the lowest filling of the orbitals (9 atoms, 2×2×2 k-mesh, spin-polarised, light settings): 2.3 min on 4 vCPUs (Intel Xeon).", "Together these used 4.0 vCPU-hours."]}}